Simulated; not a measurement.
{"material": "amorphous Ta₅₄Y₂₉Zr₁₇ oxide", "nominal_atomic_percent": {"O": 68.0, "Ta": 17.28, "Y": 9.28, "Zr": 5.44}, "how_its_cells_were_made": "The learned potential PET-MAD-S 1.6 cooled 6 melts of about 99 atoms (starting temperature 4100 to 4400 K) at 90 to 98 K/ps, with its pressure corrected to DFT's, to 45% of their starting temperature, and then to 300 K in a few ps. VASP, in r²SCAN+rVV10 without spin, then relaxed each glass's atoms and volume at 0 K. Springs kept the hot anions from pairing. So fast a quench leaves more disorder than a real glass has, and the composition may really crystallise or unmix.", "cell": "Number 5 of 6. One cell's values scatter about the glass's.", "atoms_in_the_cell": {"O": 68, "Ta": 17, "Y": 9, "Zr": 6}, "structure": {"method": "A learned potential's quench, last relaxed in r²SCAN+rVV10 by our DFT code.", "cubic_cell_side_angstrom": 10.909, "positions_angstrom": {"O": [[2.04, 3.68, 8.82], [7.01, 7.79, 0.42], [5.36, 2.16, 9.94], [1.21, 8.85, 9.6], [1.51, 1.85, 2.41], [6.02, 10.61, 0.35], [2.19, 2.2, 6.41], [9.11, 6.32, 3.38], [7.12, 3.96, 9.85], [5.77, 8.83, 2.72], [6.4, 2.68, 5.52], [2.43, 5.79, 10.32], [10.41, 2.14, 6.1], [7.64, 4.5, 4.64], [1.86, 8.2, 6.76], [3.09, 8.43, 4.33], [8.84, 2.04, 0.74], [3.45, 10.54, 6.76], [9.46, 10.36, 8.76], [10.49, 1.7, 8.86], [2.78, 0.21, 9.17], [9.21, 7.68, 5.52], [6.8, 9.66, 8.5], [7.28, 0.46, 2.34], [4.02, 8.81, 8.83], [0.64, 10.33, 7.03], [0.33, 3.61, 0.09], [10.28, 7.87, 7.69], [5.83, 0.95, 7.52], [9.07, 10.25, 6.16], [9.83, 4.03, 2.8], [5.2, 3.67, 7.81], [7.88, 3.94, 7.38], [6.45, 6.1, 3.02], [9.91, 4.56, 5.66], [4.28, 6.97, 6.75], [4.12, 5.9, 4.39], [0.96, 6.16, 2.24], [0.72, 6.98, 4.97], [6.43, 8.95, 6.06], [8.8, 9.95, 0.3], [3.59, 7.73, 1.77], [10.8, 6.54, 10.44], [4.0, 2.36, 4.21], [0.5, 9.11, 1.75], [1.15, 4.25, 4.4], [10.2, 0.71, 2.69], [3.11, 2.73, 0.34], [10.83, 4.94, 8.06], [5.43, 6.04, 9.23], [6.99, 0.12, 4.9], [6.94, 3.21, 2.35], [2.78, 10.41, 2.02], [3.37, 4.41, 2.35], [7.66, 1.34, 9.66], [1.88, 0.14, 4.43], [8.2, 1.48, 7.11], [6.89, 6.37, 6.34], [5.36, 5.25, 0.66], [8.02, 6.77, 9.07], [8.21, 5.34, 0.89], [4.97, 1.73, 1.92], [0.18, 0.81, 0.31], [2.35, 5.26, 6.5], [4.59, 10.87, 4.15], [10.73, 9.71, 4.29], [8.29, 9.08, 2.95], [8.53, 1.93, 4.19]], "Ta": [[6.93, 5.79, 10.41], [7.11, 10.53, 6.82], [8.53, 3.1, 5.65], [6.72, 2.65, 8.33], [2.89, 6.82, 5.62], [0.03, 5.6, 3.68], [7.94, 4.87, 2.69], [2.38, 9.44, 8.25], [3.29, 2.59, 2.23], [3.98, 9.4, 3.07], [7.14, 9.4, 1.36], [10.82, 8.54, 5.97], [10.15, 0.67, 7.28], [9.4, 0.65, 10.31], [0.88, 10.56, 2.78], [3.17, 0.91, 5.45], [0.79, 4.99, 9.77]], "Y": [[9.64, 8.27, 9.7], [5.93, 7.7, 7.91], [5.56, 4.74, 5.86], [8.98, 6.03, 7.12], [1.65, 1.84, 9.91], [4.1, 4.28, 9.75], [5.01, 10.86, 9.33], [7.33, 7.61, 4.45], [1.66, 7.59, 0.62]], "Zr": [[0.96, 3.85, 6.43], [6.69, 1.86, 0.69], [10.55, 2.54, 1.71], [8.81, 10.77, 3.94], [6.1, 1.61, 3.81], [4.52, 6.05, 2.32]]}}, "density": {"method": "The volume that VASP's r²SCAN+rVV10 gave after the learned potential's quench.", "known_error": "It was 4% from the measured density (root mean square) in 45 oxide glasses and dense films.", "g_per_cm3": 7.05}, "thermal_conductivity": {"method": "Calculated by the harmonic theory of Allen and Feldman, in r²SCAN+rVV10 without spin, by our plane-wave PAW DFT code. That relaxed the cell's atoms again at its volume, to 0.003 eV/Å, and found its force constants by perturbation theory, at 500 eV and Γ. They were interpolated to 4×4×4 wavevectors, with the long-ranged forces of the Born charges. A mode's diffusivity sums its couplings to the others by the heat flux, and we gave that sum's delta function a Gaussian's standard deviation of 1.1 meV, which is four spacings of the lower half of the modes. The modes have Bose–Einstein statistics, and the structure is frozen at every temperature. Anharmonicity, the long free paths of sound waves, any electrons' heat and a film's interfaces are left out.", "known_error": "It usually reads low, and it failed its check on films. For about 55 bulk oxide glasses at room temperature, it gave a median 0.8 of the measured value, and 0.65 to 1.1 for eight in ten. About a quarter of those were measured as diffusivities, which we multiplied by our own heat capacities. For 19 oxide and nitride films the median was 0.8 too, but that range was 0.5 to 1.6, and it predicted the changes between one laboratory's films no better than assuming none. In–Zn and In–Ga–Zn oxides read 0.45 to 0.75, and no oxide of Hf or Zr could be checked. Other temperatures are nearly unchecked, and the cold values can be much lower still, as Si₃N₄'s was at 100 K.", "cautions": ["Some of these results are doubtful; see the notes after them."], "at_300_k_w_per_m_k": 0.854, "along_x_y_and_z_at_300_k_w_per_m_k": [0.812, 0.893, 0.856], "by_temperature_w_per_m_k": {"100 K": 0.436, "150 K": 0.597, "200 K": 0.713, "250 K": 0.795, "300 K": 0.854, "400 K": 0.928, "500 K": 0.969, "600 K": 0.994}, "notes_on_the_results": {"cautions": ["In this cell, some interpolated modes away from Γ are imaginary, and are left out."]}}, "dielectric_response": {"method": "Perturbation theory in r²SCAN+rVV10 by our DFT code, on a shifted 2×2×2 mesh, with the ions' part from the harmonic modes at Γ. One soft mode can dominate that part in a cell.", "known_error": "These weren't themselves checked against measurements. In 356 oxide cells both constants were a median 2% above those of a method in VASP, whose static constant erred by about 25% against measured oxides. That one was 1.6 to 1.8 times too high for five of nine films with much La or Zr, and only 0.4 to 0.6 of the four highest measured constants, those of Nb₂O₅, SrTa₂O₆, LaLuO₃ and a bismuth borate.", "electronic_dielectric_constant": 4.41, "static_dielectric_constant": 20.6, "mean_born_charges_e": {"O": -2.49, "Ta": 5.94, "Y": 4.1, "Zr": 5.27}}, "run_times": ["r²SCAN+rVV10 relaxation, perturbation theory with a field and Allen–Feldman sums in our DFT code (100 atoms): 572 s on 16 vCPUs (AMD EPYC)."]}